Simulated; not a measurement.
{"material": "amorphous Hf₄₃Y₃₇La₁₅Al₅ oxide", "nominal_atomic_percent": {"Al": 1.84, "Hf": 15.84, "La": 5.52, "O": 63.17, "Y": 13.63}, "how_its_cells_were_made": "The learned potential PET-MAD-S 1.6 cooled 6 melts of about 101 atoms (starting temperature 4300 to 4500 K) at 95 to 290 K/ps, with its pressure corrected to DFT's, to 45% of their starting temperature, and then to 300 K in a few ps. VASP, in r²SCAN+rVV10 without spin, then relaxed each glass's atoms and volume at 0 K. Springs kept the hot anions from pairing. So fast a quench leaves more disorder than a real glass has, and the composition may really crystallise or unmix.", "cell": "Number 2 of 6. One cell's values scatter about the glass's.", "atoms_in_the_cell": {"Al": 2, "Hf": 16, "La": 5, "O": 62, "Y": 13}, "structure": {"method": "A learned potential's quench, last relaxed in r²SCAN+rVV10 by our DFT code.", "cubic_cell_side_angstrom": 11.007, "positions_angstrom": {"Al": [[10.25, 5.79, 10.6], [8.22, 0.02, 6.47]], "Hf": [[3.46, 4.64, 9.66], [0.09, 1.82, 4.82], [9.68, 6.44, 4.53], [2.5, 2.2, 7.55], [10.32, 11.0, 0.62], [1.67, 5.08, 6.2], [9.61, 9.9, 4.07], [5.88, 5.12, 3.12], [8.33, 1.8, 9.59], [10.89, 0.16, 7.91], [5.41, 10.77, 6.37], [2.95, 7.43, 4.1], [7.25, 10.33, 1.24], [7.86, 7.31, 1.78], [0.49, 7.62, 2.16], [9.79, 7.44, 7.4]], "La": [[5.36, 2.62, 0.81], [1.75, 4.43, 2.18], [6.92, 5.67, 9.61], [9.07, 3.6, 1.63], [4.29, 7.84, 0.58]], "O": [[7.78, 8.55, 0.28], [0.69, 9.44, 1.26], [4.14, 1.09, 7.2], [3.24, 3.56, 6.13], [9.21, 8.26, 5.47], [1.74, 0.89, 8.94], [7.51, 3.15, 10.9], [2.4, 6.79, 2.13], [4.98, 9.84, 8.17], [10.8, 10.39, 9.84], [9.79, 1.91, 0.12], [9.38, 2.44, 3.92], [0.12, 6.33, 6.13], [4.24, 4.06, 2.56], [4.84, 9.3, 5.16], [5.84, 7.08, 6.89], [5.0, 4.78, 8.18], [9.93, 0.19, 5.95], [0.19, 7.1, 0.19], [6.98, 1.31, 6.45], [6.1, 6.41, 1.56], [1.0, 1.1, 0.91], [5.12, 0.96, 4.69], [8.28, 11.0, 10.7], [1.2, 1.1, 6.45], [3.88, 2.53, 9.22], [5.79, 3.83, 4.88], [1.62, 2.35, 3.65], [7.11, 9.66, 6.79], [3.05, 9.26, 9.99], [7.81, 3.45, 8.28], [10.93, 4.34, 0.27], [10.14, 5.81, 8.82], [1.05, 8.1, 4.07], [8.78, 0.07, 8.19], [1.78, 4.05, 8.26], [6.95, 3.55, 2.51], [0.24, 0.0, 3.77], [9.57, 8.03, 2.93], [2.92, 6.6, 9.67], [7.88, 10.72, 4.61], [2.35, 5.39, 4.35], [5.36, 10.22, 0.39], [0.12, 8.92, 7.81], [3.36, 9.1, 2.8], [10.71, 5.68, 2.92], [8.73, 5.77, 6.25], [3.0, 6.73, 6.42], [8.69, 5.87, 0.47], [6.62, 0.91, 2.29], [0.21, 3.62, 5.87], [3.81, 1.11, 2.35], [8.3, 7.73, 8.58], [5.08, 4.76, 10.8], [6.76, 8.89, 2.74], [7.77, 6.2, 3.7], [6.29, 1.18, 9.35], [9.12, 10.51, 2.18], [4.94, 6.63, 4.21], [2.54, 3.69, 0.16], [10.27, 2.16, 8.53], [5.65, 7.63, 9.72]], "Y": [[0.81, 2.56, 10.28], [5.77, 2.66, 7.85], [1.95, 11.0, 2.45], [4.08, 0.16, 9.59], [7.16, 9.43, 9.15], [5.04, 10.43, 3.16], [9.7, 4.13, 7.42], [4.14, 7.81, 8.16], [3.81, 2.59, 4.16], [7.2, 1.96, 4.19], [6.72, 8.01, 5.21], [4.82, 5.38, 6.11], [1.05, 8.61, 9.9]]}}, "density": {"method": "The volume that VASP's r²SCAN+rVV10 gave after the learned potential's quench.", "known_error": "It was 4% from the measured density (root mean square) in 45 oxide glasses and dense films.", "g_per_cm3": 7.16}, "thermal_conductivity": {"method": "Calculated by the harmonic theory of Allen and Feldman, in r²SCAN+rVV10 without spin, by our plane-wave PAW DFT code. That relaxed the cell's atoms again at its volume, to 0.003 eV/Å, and found its force constants by perturbation theory, at 500 eV and Γ. They were interpolated to 4×4×4 wavevectors, with the long-ranged forces of the Born charges. A mode's diffusivity sums its couplings to the others by the heat flux, and we gave that sum's delta function a Gaussian's standard deviation of 1.1 meV, which is four spacings of the lower half of the modes. The modes have Bose–Einstein statistics, and the structure is frozen at every temperature. Anharmonicity, the long free paths of sound waves, any electrons' heat and a film's interfaces are left out.", "known_error": "It usually reads low, and it failed its check on films. For about 55 bulk oxide glasses at room temperature, it gave a median 0.8 of the measured value, and 0.65 to 1.1 for eight in ten. About a quarter of those were measured as diffusivities, which we multiplied by our own heat capacities. For 19 oxide and nitride films the median was 0.8 too, but that range was 0.5 to 1.6, and it predicted the changes between one laboratory's films no better than assuming none. In–Zn and In–Ga–Zn oxides read 0.45 to 0.75, and no oxide of Hf or Zr could be checked. Other temperatures are nearly unchecked, and the cold values can be much lower still, as Si₃N₄'s was at 100 K.", "at_300_k_w_per_m_k": 0.795, "along_x_y_and_z_at_300_k_w_per_m_k": [0.801, 0.769, 0.817], "by_temperature_w_per_m_k": {"100 K": 0.406, "150 K": 0.558, "200 K": 0.667, "250 K": 0.743, "300 K": 0.795, "400 K": 0.859, "500 K": 0.894, "600 K": 0.914}}, "dielectric_response": {"method": "Perturbation theory in r²SCAN+rVV10 by our DFT code, on a shifted 2×2×2 mesh, with the ions' part from the harmonic modes at Γ. One soft mode can dominate that part in a cell.", "known_error": "These weren't themselves checked against measurements. In 356 oxide cells both constants were a median 2% above those of a method in VASP, whose static constant erred by about 25% against measured oxides. That one was 1.6 to 1.8 times too high for five of nine films with much La or Zr, and only 0.4 to 0.6 of the four highest measured constants, those of Nb₂O₅, SrTa₂O₆, LaLuO₃ and a bismuth borate.", "electronic_dielectric_constant": 4.11, "static_dielectric_constant": 20.7, "mean_born_charges_e": {"Al": 2.79, "Hf": 4.85, "La": 4.19, "O": -2.47, "Y": 3.77}}, "notes_on_the_results": {"remarks": ["1 of the 6 melts showed Bragg peaks at first, and ended amorphous only when cooled again, faster."]}, "run_times": ["r²SCAN+rVV10 relaxation, perturbation theory with a field and Allen–Feldman sums in our DFT code (98 atoms): 685 s on 16 vCPUs (AMD EPYC)."]}